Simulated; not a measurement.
{"formula": "La2Zn3Sn6", "space_group": "Cmcm", "property": "orbital make-up of the electronic states", "method": {"name": "r²SCAN, with Löwdin's projections of the states", "program": "our DFT code", "known_error": "In our tests on 61 crystals, our DFT code and VASP agreed within 0.05 eV on a centre and 1 point on a share nine times in ten, but another choice of orbitals often changes a share by 10 to 60% of itself, and typically moves a centre by 0.1 eV, or by 0.3 for an early metal's d and 0.7 for a metal's p."}, "notes": ["Our DFT code projects the states on free atoms' orbitals, made orthogonal by Löwdin's method, and our own script averages over energy, so counts and shares are approximate.", "A shell's centre is the mean energy of the middle 80% of its filled states, over all its element's atoms, and its marks are the means around their 10% and 90% points. Its count includes its share of the bonds, so a formally empty shell has one too.", "In our tests against measurement (in arXiv:1505.05245 and arXiv:2007.11150), r²SCAN put the d states of Zn and Cd 1.6 to 3.2 eV too high.", "Energies are from the Fermi level, and states are counted down to −12 eV, or −17 for La 5d, Zn 3d, Sn 5s and Sn 5p. A shell may have gaps between its marks, so its centre is a mean and needn't be a level. Weight in a distant band can pull a mark far out, and the centre too.", "Densities of states are of both spins, and are converged to about 5%, except beside narrow peaks and in dips. Those at the Fermi level are averaged over about 0.1 eV, so beside a steep edge they take in its tail.", "The rest of the states lies in shells that aren't named, such as most elements' outer s, or in no orbital, as between the atoms. Most metals' empty p shells aren't projected on, so their neighbours' counts and shares take in part of that weight.", "The d shell of La is wide enough to take in part of the neighbours' states, so its weight in the filled states and at the Fermi level can be too high.", "The f shell of La is empty in the free atom, so its count is mixed in from other states, and its weight in the filled states and at the Fermi level depends much on the projection.", "These states are calculated without spin–orbit coupling, which would split Sn 5p."], "values": {"filled_shells": {"La 5d": {"electrons_per_atom": 2.4, "centre_eV": -2.67, "lower_mark_eV": -7.4, "upper_mark_eV": -0.6}, "La 4f": {"electrons_per_atom": 0.2, "centre_eV": -1.37, "lower_mark_eV": -4.6, "upper_mark_eV": -0.1}, "Zn 3d": {"electrons_per_atom": 10.0, "centre_eV": -7.89, "lower_mark_eV": -8.2, "upper_mark_eV": -7.6}, "Sn 5s": {"electrons_per_atom": 1.5, "centre_eV": -7.57, "lower_mark_eV": -9.8, "upper_mark_eV": -3.5}, "Sn 5p": {"electrons_per_atom": 2.9, "centre_eV": -2.9, "lower_mark_eV": -7.0, "upper_mark_eV": -0.9}}, "states_at_the_fermi_level_per_eV_per_atom": 0.24, "mean_states_per_eV_per_atom_in_ranges_from_the_fermi_level": {"−1.5 to 0 eV": 0.36, "−0.3 to 0 eV": 0.33, "0 to 0.3 eV": 0.23, "0 to 1.5 eV": 0.57}, "shares_at_the_fermi_level_percent": {"Sn 5p": 49, "La 5d": 23, "La 4f": 8, "Sn 5s": 6, "Zn 3d": 1, "the rest": 13}, "states_at_the_fermi_level_per_eV_per_atom_of_its_element": {"La 5d": 0.31, "La 4f": 0.11, "Zn 3d": 0.007, "Sn 5s": 0.027, "Sn 5p": 0.22}}, "structure": {"cell": {"a": 6.47, "b": 26.336, "c": 6.477}, "sites": [["La", "4c", 0, 0.0988, 0.25], ["La", "4c", 0, 0.3999, 0.25], ["Zn", "4c", 0, 0.8487, 0.25], ["Zn", "8e", 0.2773, 0, 0], ["Sn", "4c", 0, 0.5673, 0.25], ["Sn", "4c", 0, 0.9486, 0.25], ["Sn", "16h", 0.2282, 0.3038, 0.5224]], "relaxed_in": "r²SCAN", "starting_structure": "a guess, made by putting other elements into another crystal's structure, and relaxing or resizing it with learned potentials"}, "ground_state": {"method": "r²SCAN", "program": "our DFT code", "energy_above_hull_meV_per_atom": 0, "magnetic_order": "none"}, "notes_on_the_results": {"notes": ["Within 1.5 eV of the Fermi level the density of states, per eV and atom and averaged over about 0.1 eV, is highest (1.16) at the upper end of that range. Within 1.5 eV of the Fermi level it is lowest (0.20) at +0.10 eV."]}, "run_times": {"this_property": ["Our DFT code, r²SCAN single point with density of states (22 atoms, 6×6×6 k-mesh, 1,210-point k-mesh for the density of states): 6.4 min on 16 vCPUs (Intel Xeon)."]}}